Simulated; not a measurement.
{"formula": "Al2O3", "space_group": "R-3", "property": "band gap under pressure", "method": {"name": "r²SCAN, from cells of slightly less and more volume with the shape and atoms relaxed, at 0 K", "program": "dft", "known_error": "In our tests of r²SCAN on nine mostly stiff crystals without moments, the gap's dE/d ln V was on average 1.0 eV from the measured one and its dE/dP 7 meV per GPa, though a soft crystal's error per GPa can be many times that."}, "notes": ["The remaining notes are on the crystal's structure and ground state.", "The gap in r²SCAN is typically 20 to 30% too narrow, by our tests."], "structure": {"cell": {"a": 4.802, "c": 13.406}, "sites": [["Al", "3a", 0, 0, 0], ["Al", "3b", 0, 0, 0.5], ["Al", "6c", 0, 0, 0.1932], ["O", "18f", 0.0119, 0.3124, 0.0918]], "relaxed_in": "r²SCAN", "starting_structure": "a calculated one from the Alexandria database"}, "values": {"gap_slope_with_pressure_meV_per_GPa": 49.1, "gap_slope_with_log_volume_eV": -10.2, "least_direct_gap_slope_with_log_volume_eV": -10.8, "hydrostatic_bulk_modulus_GPa": 207}, "measured": ["Measured on Al2O3 (corundum, R-3c): bulk modulus 251 GPa.", "Measured on Al2O3 (phase not stated): bulk modulus 243 GPa (ceramic).", "Measured on Al2O3 (R-3c): bulk modulus 250 GPa (ceramic, 293 K, 99.8% Al2O3, 0.2% MgO, 96% dense)."], "ground_state": {"method": "r²SCAN", "program": "dft", "energy_above_hull_meV_per_atom": 79, "band_gap_eV": 6.88, "magnetic_order": "none"}, "notes_on_the_results": {"notes": ["With 2% less and more volume (steps of 0.02 in ln V), and the shape and atoms relaxed, the pressure changes by +4.31 and −3.97 GPa, which is a bulk modulus of 207 GPa. Each 1% of volume changes a by 0.28% and c by 0.44%.", "The r²SCAN gap changes by +202 meV when squeezed and by −204 meV when stretched, so dE/d ln V is −10.17 eV and dE/dP is 49.1 meV per GPa.", "The least direct gap changes by +211 meV when squeezed and by −221 meV when stretched, so its dE/d ln V is −10.81 eV and its dE/dP is 52.2 meV per GPa.", "The remaining notes are on the crystal's structure and ground state.", "The crystal lies 79 meV per atom above another structure of this formula, a measured one (COD 2300448) in space group R-3c."]}, "run_times": {"this_property": ["r²SCAN relaxation in a fixed cell, 5 runs (10 atoms, 448 k-points): from 5 s (2 steps) to 13 s (4 steps) on 16 vCPUs (Intel Xeon), summing to 44 s.", "r²SCAN single point with band energies, 3 runs (10 atoms, 100 k-points, bands at 42 k-points): 9 s each on 4 vCPUs (Intel Xeon), summing to 27 s.", "Together these used 14 vCPU-minutes."]}}